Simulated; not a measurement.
{"formula": "SrEuTl2", "space_group": "P4/mmm", "property": "relaxed structure and formation energy", "method": {"name": "r²SCAN", "program": "our DFT code", "known_error": "On alloys and other crystals with few anions or none in our tests, it missed measured formation enthalpies by 0.05 eV per atom and volumes by 1.5% on average. Its competing phases and elements may have used any of our builds. Put on one zero, their energies agreed within 0.13 meV per atom in nine of ten, but about one magnetic run in fifty ended in another state."}, "notes": ["A learned potential took the relaxation's first steps, and DFT finished it. No distortion of lower symmetry was looked for, except any that an order of spins or orbitals brings, so the crystal may be unstable against one.", "The values with spin–orbit coupling rest on a further run, with no atom moved and the spins started along c. All the others leave it out. In our tests on six compounds, our DFT code and VASP differed by 0.01 eV per atom on average in the coupling's effect on the formation energy.", "The hull is built from a list of measured and predicted phases of these elements, in the same method. Most of those were relaxed by a learned potential and then loosely by DFT, which in a few left the potential's cell as it was.", "Without spin–orbit coupling, which lowers free atoms of Tl, Pb, Bi and Po, the cohesive energy is too high.", "The states at the Fermi level are averaged over about 0.1 eV.", "r²SCAN puts Eu's filled 4f levels too high, which narrows the gap of a compound of divalent Eu or closes it, and its volume can be 5% too small.", "r²SCAN can choose the wrong magnetic order in a metal."], "values": {"formation_energy_eV_per_atom": -0.526, "energy_above_hull_meV_per_atom": 0, "cohesive_energy_eV_per_atom": 2.56, "band_gap_eV": 0.0, "states_at_fermi_level_per_eV_per_atom": 0.6, "unenhanced_sommerfeld_coefficient_mJ_per_K2_per_mol_of_atoms": 1.41, "density_g_per_cm3": 8.33, "volume_Å3_per_atom": 32.31, "magnetic_order": "antiferromagnetic", "kind_of_order_is_decided_in_this_method": true, "net_moment_μB_per_formula_unit": 0.0, "formation_energy_with_spin_orbit_eV_per_atom": -0.58, "band_gap_with_spin_orbit_eV": 0.0, "states_at_fermi_level_with_spin_orbit_per_eV_per_atom": 0.65, "dimensions_of_bonding": 3, "is_polar": false, "nearest_neighbours_Å": {"Eu–Tl": 3.41, "Sr–Tl": 3.54}, "neighbours": {"Sr": "8 Tl at 3.54 Å, 2 Eu at 4.00 Å and 4 Sr at 4.02 Å", "Eu": "8 Tl at 3.41 Å, 2 Sr at 4.00 Å and 4 Eu at 4.02 Å", "Tl": "4 Eu at 3.41 Å, 4 Sr at 3.54 Å and 1 Tl at 3.78 Å"}, "lowest_mixture_of_other_formulas": [{"formula": "EuTl", "space_group": "Pm-3m", "share_of_atoms": 0.5, "formation_energy_eV_per_atom": -0.531, "structure_is_from": "the Materials Project"}, {"formula": "SrTl", "space_group": "Pm-3m", "share_of_atoms": 0.5, "formation_energy_eV_per_atom": -0.518, "structure_is_from": "the Materials Project"}], "energy_above_that_mixture_meV_per_atom": -1}, "structure": {"cell": {"a": 4.018, "c": 8.005}, "sites": [["Sr", "1a", 0, 0, 0], ["Eu", "1b", 0, 0, 0.5], ["Tl", "2h", 0.5, 0.5, 0.2637]], "relaxed_in": "r²SCAN", "before_relaxation": {"source": "a calculated one from the Open Quantum Materials Database", "space_group": "P4/mmm", "cell": {"a": 3.992, "c": 7.98}, "sites": [["Sr", "1a", 0, 0, 0], ["Eu", "1b", 0, 0, 0.5], ["Tl", "2h", 0.5, 0.5, 0.2645]]}}, "notes_on_the_results": {"notes": ["The formation energy is relative to fcc Sr (ferromagnetic in r²SCAN, unlike the real metal; the moments lower that metal by about 8 meV per Sr atom), distorted bcc Eu (antiferromagnetic in r²SCAN) and hcp Tl.", "Another structure of this formula, one from the Materials Project in space group Fm-3m, lies 4 meV per atom above the crystal, which counts as a tie, and has nearly the same volume.", "The relaxed crystal is itself among the listed phases, one from OQMD."]}, "run_times": {"relaxation_and_ground_state": ["The learned potential PET-OMat, first guess at the structure, which DFT may not use (4 atoms): 13 s on 4 vCPUs (AMD EPYC).", "Our DFT code, r²SCAN single point, 9 runs (spin-polarised): from 12 s (4 atoms, 64 k-points) to 23 s (8 atoms, 144 k-points, light settings) on 4 vCPUs (Intel Xeon), summing to 2.5 min.", "Our DFT code, r²SCAN single point (8 atoms, 864 k-points, spin-polarised): 29 s on 16 vCPUs (Intel Xeon).", "Our DFT code, r²SCAN relaxation (4 atoms, 294 k-points, spin-polarised, 4 steps): 25 s on 4 vCPUs (Intel Xeon).", "Our DFT code, r²SCAN relaxation, 2 runs (4 atoms, spin-polarised, 5 steps): 23 s (1,728 k-points) and 42 s (1,620 k-points) on 16 vCPUs (Intel Xeon).", "Our DFT code, r²SCAN single point with band energies (8 atoms, 864 k-points, bands at 160 k-points, spin-polarised): 38 s on 16 vCPUs (Intel Xeon).", "Our DFT code, r²SCAN single point with density of states (8 atoms, 72 k-points, 576-point k-mesh for the density of states, spin-polarised): 17 s on 16 vCPUs (Intel Xeon).", "Our DFT code, r²SCAN+SOC single point with density of states (8 atoms, 72 k-points, 576-point k-mesh for the density of states): 56 s on 16 vCPUs (Intel Xeon).", "Together these used 67 vCPU-minutes."]}}